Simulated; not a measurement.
{"formula": "BaSc4Al5", "space_group": "P4/mmm", "property": "optical response and colour of a metal", "method": {"name": "r²SCAN", "program": "dft", "known_error": "In our tests on 21 metals, its reflectance near 633 nm missed the measured one by 4 percentage points in the median, but by 19 to 28 in copper, TiN and AuAl₂, and in an earlier test by 38 in VN."}, "notes": ["The spectrum is that of independent particles, without local fields or spin–orbit coupling. The free electrons' damping isn't calculated, but taken as 0.1 eV. The transitions between bands are smeared by 0.1 eV, and their lifetimes, which would smooth peaks and dips, are left out.", "A reflectance is a flat surface's at normal incidence, and the colour is that of its mirror reflection in daylight. They and ε are means over polarisations. The film is free-standing and has that mean ε, and the sunlight is AM1.5G. The sphere is far smaller than the wavelength, and a value for a range is a mean over photon energy.", "The lowest plasmon is taken as the first energy at which ε₁ rises through zero with an ε₂ under 2, or under 5 if that zero is sharp. The strongest peak of energy loss can lie far higher. Over 8 eV ε₁ often grazes zero, so the plasmon can be many eV wide, and another zero could have counted. Its energy hasn't been tested against measurement."], "caution": "The crystal's structure or ground state is in some doubt; see the notes after the results.", "structure": {"cell": {"a": 3.494, "c": 17.779}, "sites": [["Ba", "1a", 0, 0, 0], ["Sc", "2g", 0, 0, 0.2276], ["Sc", "2g", 0, 0, 0.4095], ["Al", "1d", 0.5, 0.5, 0.5], ["Al", "2h", 0.5, 0.5, 0.1424], ["Al", "2h", 0.5, 0.5, 0.3185]], "relaxed_in": "r²SCAN", "starting_structure": "a guess, made by putting other elements into a known structure and scaling its cell"}, "values": {"unscreened_plasma_energy_of_free_electrons_eV": 3.23, "least_unscreened_plasma_energy_over_polarisations_eV": 1.61, "polarisation_of_plasmon_and_onset": "across c", "lowest_plasmon_eV": 12.46, "interband_onset_eV": null, "reflectance_percent": {"450 nm": 56, "550 nm": 58, "633 nm": 60, "650 nm": 60}, "permittivity_at_633_nm": {"ε1": -3.2, "ε2": 25}, "interband_ε2": {"0.5 eV": 28, "0.75 eV": 26, "1 eV": 28, "1.25 eV": 31, "1.5 eV": 29, "2 eV": 24, "3 eV": 12, "5 eV": 5.9}, "plasmonic_quality_−ε1/ε2_at_633_nm": 0.13, "colour_CIELAB": {"L*": 81, "a*": 0, "b*": 2, "C*": 2}, "sunlight_absorbed_by_an_opaque_piece_percent": 43, "daylight_through_a_10_nm_film_percent": 21, "width_of_hyperbolic_range_eV": 0.0, "absorption_of_a_small_sphere_in_water_um2_per_um3": {"400 to 700 nm": 16, "700 to 1350 nm": 4.1}, "mean_interband_ε2_from_800_to_2500_nm": 28}, "ground_state": {"method": "r²SCAN", "program": "dft", "energy_above_hull_meV_per_atom": 82, "magnetic_order": "none"}, "notes_on_the_results": {"notes": ["The free electrons' plasma energy is 3.23 eV (3.8 across c and 1.6 along c). The plasmon is given for light polarised across c, where the crystal conducts best. That polarisation's ε₁ first rises through zero at 0.72 eV, but with an ε₂ of 25 that is too damped to count as a plasmon. The lowest zero that is sharp, or has little loss, is the plasmon at 12.46 eV.", "Up to 8 eV, the mean ε₂ of the transitions between bands has local peaks of 31 at 1.2 eV and 8.2 at 6.0 eV. For light polarised across c, the ε₂ of the transitions between bands is already over 1 at 0.3 eV, the lowest energy that is looked at, so no onset is given. A clear window, in which it stays under 1 just above the plasmon, is looked for only where the plasmon lies under 5 eV.", "The absorption of a small sphere of it in water has no strong, clear peak between 0.5 and 5 eV, but rises to 74 μm² per μm³ by 5 eV. The sphere's plasmon needs ε₁ near −3.5 and a small ε₂.", "From 0.3 eV, the lowest energy that is looked at, to 0.72 eV, ε₁ is negative for one polarisation and positive for another, and that is the widest of several such stretches. But to count as hyperbolic it has to be larger in size than ε₂ in both, and no such range is 0.05 eV wide. Within that stretch it comes nearest at 0.37 eV, where ε is −79 + 41i across c and 31 + 57i along c.", "The remaining notes are on the crystal's structure and ground state.", "The crystal's relaxation moved far from the starting structure."]}, "run_times": {"this_property": ["r²SCAN single point with independent-particle optics (10 atoms, 324 k-points, 162-point k-mesh for the optics, 125 bands, k·p interpolation between the k-points): 67 s on 4 vCPUs (AMD EPYC)."]}}